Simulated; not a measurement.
{"formula": "Ag5VS4F2", "space_group": "Amm2", "property": "phonon spectrum", "method": {"name": "harmonic phonons by finite displacements in r²SCAN", "program": "Our DFT code for the forces and phonopy 4.13 for the interpolation, with our own scripts for the force constants and sums", "known_error": "In our tests of r²SCAN, 11 of 136 crystals with a measured structure had an imaginary mode, and in 7 crystals whose lowest mode was at 20i to 73i cm⁻¹, VASP's lay within 9 cm⁻¹ of it."}, "notes": ["The force constants are from frozen waves at 6 distinct wavevectors, on a superlattice that is at least 11 Å across.", "The LO–TO splitting is from Born charges and ε∞ found by perturbation theory in our DFT code with r²SCAN.", "The optical frequencies at Γ are without the shift of the longitudinal modes.", "The zone's boundary is listed only where a wave doubles the cell.", "The dispersion's lines are in the reciprocal axes of the conventional cell, and run from Γ up to the wave that doubles the primitive cell. A point with * is interpolated, which is least sure for the lowest branches, and can make a real mode imaginary. At ζ = 0 the longitudinal modes have their shift for that direction. A mode with * that lies below the lowest calculated one may be the interpolation's own error.", "A negative frequency is an imaginary one.", "Wavevectors q are in the reciprocal axes of the conventional cell. After ≡ comes the shortest equivalent one.", "The remaining notes are on the crystal's structure and ground state.", "r²SCAN puts Cu's and Ag's filled d levels too high, so such a compound's gap is typically 0.6 to 1.1 eV too narrow, and can close."], "caution": "Some of these results are doubtful; see the notes after them.", "values": {"has_imaginary_modes": true, "most_imaginary_frequency_cm-1": -9, "most_imaginary_at": "q = (0, 1/2, 1/2)", "highest_frequency_cm-1": 478, "optical_frequencies_at_gamma_cm-1": [21, 30, 40, 44, 46, 49, 57, 65, 67, 69, 83, 94, 97, 111, 116, 128, 139, 150, 190, 208, 216, 216, 225, 227, 230, 238, 243, 249, 260, 400, 425, 432, 450], "highest_longitudinal_frequency_at_gamma_cm-1": 478, "frequencies_at_zone_boundary_cm-1": {"q = (0, 1/2, 1/2)": [-9, 20, 22, 30, 34, 38, 50, 53, 56, 56, 66, 70, 80, 83, 89, 100, 109, 144, 149, 163, 165, 165, 184, 208, 211, 223, 227, 231, 241, 246, 247, 259, 396, 434, 449, 473], "q = (0, 0, 1) ≡ (0, 1, 0)": [-5, -3, 19, 25, 37, 41, 44, 51, 52, 59, 60, 60, 83, 86, 95, 98, 116, 135, 151, 156, 175, 178, 181, 210, 211, 225, 229, 236, 238, 242, 248, 260, 393, 442, 463, 471], "q = (1/2, 0, 0)": [13, 20, 30, 34, 37, 39, 39, 48, 57, 62, 65, 66, 71, 84, 85, 99, 110, 124, 147, 147, 183, 197, 206, 209, 216, 219, 230, 235, 235, 242, 249, 261, 394, 423, 442, 468], "q = (1/2, 0, 1) ≡ (1/2, 1, 0)": [21, 25, 25, 32, 37, 42, 42, 43, 55, 64, 66, 68, 83, 87, 92, 127, 127, 139, 152, 166, 167, 187, 198, 200, 209, 225, 227, 232, 233, 237, 242, 249, 388, 444, 468, 471], "q = (1/2, 1/2, 1/2)": [22, 30, 30, 37, 38, 39, 42, 43, 51, 56, 66, 76, 86, 86, 91, 113, 118, 141, 145, 162, 177, 189, 198, 203, 215, 219, 226, 227, 234, 240, 242, 247, 390, 445, 456, 467]}, "dispersion_cm-1": {"(ζ, 0, 0)": {"ζ = 0": [0, 0, 0, 21, 30, 40, 44, 46, 49, 60, 65, 69, 70, 83, 94, 104, 111, 116, 128, 139, 150, 191, 208, 216, 222, 225, 227, 230, 243, 249, 260, 263, 400, 425, 450, 459], "ζ = 1/4*": [8, 12, 26, 31, 38, 40, 41, 48, 52, 53, 65, 69, 72, 83, 89, 105, 111, 115, 143, 147, 154, 197, 208, 215, 218, 222, 225, 231, 241, 250, 252, 262, 397, 424, 445, 464], "ζ = 1/2": [13, 20, 30, 34, 37, 39, 39, 48, 57, 62, 65, 66, 71, 84, 85, 99, 110, 124, 147, 147, 183, 197, 206, 209, 216, 219, 230, 235, 235, 242, 249, 261, 394, 423, 442, 468]}, "(0, ζ, 0)": {"ζ = 0": [0, 0, 0, 21, 30, 41, 45, 46, 49, 57, 65, 67, 69, 84, 94, 97, 111, 124, 128, 139, 157, 190, 208, 216, 216, 225, 227, 231, 238, 243, 249, 260, 400, 432, 450, 470], "ζ = 1/2*": [-12, 13, 21, 32, 35, 41, 44, 49, 53, 54, 60, 65, 72, 86, 93, 96, 116, 132, 139, 143, 166, 186, 191, 212, 213, 226, 229, 236, 237, 244, 247, 260, 397, 437, 456, 471], "ζ = 7/12*": [-12, 11, 22, 30, 35, 41, 46, 49, 53, 57, 59, 64, 73, 88, 92, 97, 117, 133, 141, 146, 168, 185, 188, 212, 213, 226, 229, 236, 238, 243, 247, 260, 396, 438, 458, 471], "ζ = 1": [-5, -3, 19, 25, 37, 41, 44, 51, 52, 59, 60, 60, 83, 86, 95, 98, 116, 135, 151, 156, 175, 178, 181, 210, 211, 225, 229, 236, 238, 242, 248, 260, 393, 442, 463, 471]}, "(0, 0, ζ)": {"ζ = 0": [0, 0, 0, 21, 30, 40, 44, 47, 49, 57, 65, 67, 69, 83, 95, 97, 113, 116, 128, 150, 151, 190, 208, 216, 217, 227, 230, 230, 238, 243, 249, 260, 400, 425, 432, 478], "ζ = 1/2*": [-7, 20, 22, 25, 33, 39, 50, 54, 56, 56, 65, 70, 82, 85, 88, 100, 117, 127, 155, 164, 164, 165, 183, 208, 219, 221, 222, 234, 243, 245, 246, 259, 397, 434, 448, 473], "ζ = 2/3*": [-8, 19, 22, 30, 33, 36, 43, 53, 58, 59, 60, 67, 83, 88, 93, 100, 120, 133, 153, 156, 167, 174, 181, 207, 216, 222, 225, 237, 242, 242, 247, 259, 395, 437, 459, 469], "ζ = 1": [-5, -3, 19, 25, 37, 41, 44, 51, 52, 59, 60, 60, 83, 86, 95, 98, 116, 135, 151, 156, 175, 178, 181, 210, 211, 225, 229, 236, 238, 242, 248, 260, 393, 442, 463, 471]}}, "density_of_states": {"bin_width_cm-1": 25, "percent_of_modes": [6, 15, 13, 8, 6, 5, 5, 6, 9, 15, 2, 0, 0, 0, 0, 3, 0, 4, 5, 0], "percent_imaginary": 0.4}, "mean_frequency_cm-1": null, "zero_point_energy_meV_per_atom": null, "vibrational_entropy_J_per_K_mol_atoms": null, "isochoric_heat_capacity_J_per_K_mol_atoms": null}, "structure": {"cell": {"a": 6.913, "b": 11.184, "c": 5.92}, "sites": [["Ag", "2a", 0, 0, 0], ["Ag", "8f", 0.2535, 0.1921, 0.4691], ["V", "2b", 0.5, 0, 0.9067], ["S", "4c", 0.2475, 0, 0.6884], ["S", "4e", 0.5, 0.1558, 0.125], ["F", "4d", 0, 0.186, 0.1928]], "relaxed_in": "r²SCAN", "starting_structure": "a calculated one, made by putting other elements into a structure from the Materials Project or the Crystallography Open Database and relaxing it with the learned potential PET-OMat"}, "ground_state": {"method": "r²SCAN", "program": "our DFT code", "energy_above_hull_meV_per_atom": 197, "magnetic_order": "none"}, "notes_on_the_results": {"notes": ["There are imaginary modes at 2 of the 6 wavevectors that were calculated. The lowest calculated mode is 9i cm⁻¹ at q = (0, 1/2, 1/2). It has 85% of its kinetic energy on Ag and 15% on S. Ag moves furthest. So the crystal would probably distort at 0 K, unless zero-point motion prevents it. Heat can make such a structure stable, which harmonic phonons can't show.", "The sums over the modes don't count as values, since they need every mode to be real. With every imaginary mode, which is 0.4% of all, taken as a real one of the same size, the sums over the zone give a mean frequency of 161 cm⁻¹, a zero-point energy of 30.0 meV per atom, and at 298 K an entropy of 41.1 and a heat capacity of 23.2 J/(K·mol of atoms). The lowest gap in the spectrum runs from 263 to 388 cm⁻¹."]}, "run_times": {"this_property": ["Our DFT code, r²SCAN single point, 93 runs: from 12 s (12 atoms, 256 k-points) to 75 s (24 atoms, 128 k-points) on 16 vCPUs (AMD EPYC), summing to 67 min.", "Our DFT code, r²SCAN DFPT permittivity and Born charges with their ground state (12 atoms, 180 k-points, further k-points of its own for the field's response): 89 s on 16 vCPUs (AMD EPYC).", "phonopy, phonon spectrum and thermal properties from given force constants (12 atoms): 7 s on 4 vCPUs (Intel Xeon).", "phonopy, phonon density of states from given force constants (12 atoms): 3 s on 4 vCPUs (Intel Xeon).", "phonopy, phonon dispersion from given force constants (12 atoms): 2 s on 4 vCPUs (Intel Xeon).", "Together these used 18 vCPU-hours."]}}